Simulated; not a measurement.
{"material": "I4/mmm In(110) on R3m InSe(0001)", "family": "metals on semiconductors and insulators", "design": {"substrate": "InSe R3m", "film": "In", "fit": 1}, "method": "One abrupt interface between two stoichiometric slabs in vacuum, at 0 K, with the film strained to the substrate. Indices are on the axes of each space group's standard setting. Each crystal was relaxed beforehand in r²SCAN+rVV10 in VASP. The learned potential PET-MAD ranked its faces and endings, and with D3 chose the arrangement, and but for magnetic metals and some other magnets set the film's thinning and inner displacements and each slab's far face, which DFT holds as they are. r²SCAN+rVV10 in our DFT code (PAW, 480 eV, dipole correction) relaxed up to 6 Å on each side of the interface, and the same atoms of each slab alone, for up to three pairs of endings. The values are those of the pair with the highest work of separation less the cost of its two cuts, which is the potential's less what the bare slabs gain in DFT. Band edges are those of the unstrained bulk crystals in HSE06, plus any spin–orbit shift from r²SCAN in VASP, lined up by the atoms' potentials in each slab's middle, and followed to the interface along any field there.", "check_against_measurements": {"summary": "The barriers were compared with published measurements on 249 pairs, whatever face was measured and with a pair's two barriers related by its measured gap, and were 0.45 eV off for electrons and 0.53 for holes (root mean square), with the largest misses on wide gaps. Their differences between two substrates under one metal beat predicting none, though for electrons only narrowly without the gaps of over 5 eV, but those between two metals on one substrate didn't: they were 0.44 eV off against 0.38, though 70% of those measured at 0.2 eV or more had the right sign. The works were compared with those of 62 pairs, mostly from liquid drops on ceramics or glass and then raised by 28% (the median by which the solid metals' calculated surface energies exceed their liquids' measured surface tensions), and were 0.76 J/m² too high on average, most of all on nitrides, SiC and diamond, and their differences were worse than predicting none (1.04 against 0.54 J/m²). The dipole is unchecked. Where two metals' barriers were calculated to differ by 0.65 eV or more, the measured difference was typically a third of that, so a ranking of metals is the calculation's, and may not hold in real contacts. The 25 electron barriers that were calculated at 0.6 eV or less, with 1.5 eV or more for holes, were 0.5 eV too low on average. About a fifth of the library was added after this comparison: most of its magnets, ordered alloys and semimetals, every crystal of over 24 atoms, and those with Pr, Nd or a noble gas. Eleven electron barriers with those metals, seven of them Cr's, were then 0.77 eV off, or 0.43 without Cr on BN, which was 2.2 eV too low. Three more were stopped unfinished.", "properties": {"electron barrier": {"bar": "missed, with an error in a change of substrate of 0.63 eV, against a bar of 0.40 and 1.31 for predicting no change", "least_change_taken_as_resolved": "0.65 eV"}, "hole barrier": {"bar": "missed, with an error in a change of substrate of 0.80 eV, against a bar of 0.40 and 1.71 for predicting no change", "least_change_taken_as_resolved": "0.8 eV"}}, "failed": {"a barrier's change between two metals on one substrate": "an error of 0.44 eV, against a bar of 0.40 and 0.38 for predicting no change", "work of separation": "an error in a change of 1.04 J/m², against a bar of 0.45 and 0.54 for predicting no change"}}, "warnings": ["Nothing tests how far the two crystals would react in time, or whether this interface could be grown. Other faces, endings or oxygen contents can give very different values."], "caution": "Some of these results are doubtful; see the notes after them.", "substrate": {"formula": "InSe", "space_group": "R3m", "face": "(0001)", "cells_in_the_ending": 1, "outer_planes_before_relaxing": "Se, In at 1.3 Å", "on_the_relaxed_bare_face": "each element's outermost atom lies at a depth of 0.0 Å for Se and 1.3 Å for In", "hse06_gap_eV": 1.12, "r2scan_rvv10_gap_without_spin_orbit_coupling_eV": 0.8, "spin_orbit_coupling_included": true, "bare_ionisation_energy_eV": 5.68, "bare_electron_affinity_eV": 4.55}, "film": {"formula": "In", "space_group": "I4/mmm", "face": "(110)", "cells_in_the_ending": 1, "outer_planes_before_relaxing": "In, In at 2.3 Å", "note": "The lattice lengths are the unstrained crystal's, and the bare levels the strained film's.", "bare_work_function_eV": 4.16}, "fit": "6 cells of In(110) on 5 of InSe(0001), with [1-1-1] along [10-10], in 70.0 Å² and 90 atoms; the film is strained by +4.9% and +0.8% in the plane and −4.5% along its normal", "values": {"electron_barrier_eV": -0.16, "hole_barrier_eV": 1.28, "work_of_separation_J_per_m2": 0.31, "shortest_distance_across_A": 3.4, "interface_dipole_eV": -0.24}, "standard_errors": {"electron_barrier_eV": 0.2, "hole_barrier_eV": 0.2, "interface_dipole_eV": 0.2}, "definitions": {"electron_barrier_eV": "The substrate's conduction edge less the Fermi level.", "hole_barrier_eV": "The Fermi level less the substrate's valence edge.", "work_of_separation_J_per_m2": "The energy to part the interface into two relaxed slabs, with the film still strained.", "shortest_distance_across_A": "The shortest distance between an atom of the substrate and one of the film.", "interface_dipole_eV": "How far joining raises the film's levels against the substrate's, from where a common vacuum level puts them.", "standard_errors": "Rough allowances for tied endings, a field in a slab, charge in r²SCAN's bands or a semimetal's gap on the k-mesh. They aren't statistical, and leave out the method's own error."}, "search": ["the learned potential PET-MAD, with D3's dispersion, relaxed 32 placings, and has a work of separation of 0.40 J/m² for this one", "InSe ends, before relaxing and in one cell of its face, in Se, In at 1.3 Å"], "other_endings": [], "bonding": "shortest distance across 3.40 Å (In–Se, the film's atom first); contacts within 1.17 times their covalent radii and 0.7 Å of both atoms' shortest: none", "structure": {"cell_A": [[0.0, 6.966, 0.0], [-10.055, -3.483, 0.0], [0.0, 0.0, 48.0]], "symbols": "Se In In Se Se In In Se Se In In Se Se In In Se Se In In Se Se In In Se Se In In Se Se In In Se Se In In Se Se In In Se Se In In Se Se In In Se Se In In Se Se In In Se Se In In Se In In In In In In In In In In In In In In In In In In In In In In In In In In In In In In", "substrate_atoms": 60, "positions_from_the_learned_potential_A": [[-6.03, 3.49, 6.98], [-8.04, 2.33, 8.25], [-8.04, 2.32, 11.05], [-4.02, 0.0, 12.32], [-8.04, 2.32, 15.42], [-6.03, 1.16, 16.69], [-6.03, 1.16, 19.48], [-8.04, 2.32, 20.75], [-6.03, 1.16, 23.86], [-8.05, -0.0, 25.11], [-10.03, 3.46, 27.91], [-6.02, 1.13, 29.22], [-2.01, 3.49, 6.98], [-4.02, 2.33, 8.25], [-4.02, 2.32, 11.05], [-0.0, 0.0, 12.32], [-4.02, 2.32, 15.42], [-2.01, 1.16, 16.69], [-2.01, 1.16, 19.48], [-4.02, 2.32, 20.75], [-2.01, 1.16, 23.86], [-4.02, -0.0, 25.1], [-6.02, 3.46, 27.92], [-2.0, 1.13, 29.22], [-4.02, 0.01, 6.98], [-6.03, -1.15, 8.25], [-6.03, -1.16, 11.05], [-2.01, 3.48, 12.32], [-6.03, -1.16, 15.42], [-4.02, 4.64, 16.69], [-4.02, 4.64, 19.48], [-6.03, -1.16, 20.75], [-4.02, 4.64, 23.86], [-6.03, 3.49, 25.11], [-8.04, -0.03, 27.91], [-4.01, 4.63, 29.25], [-8.04, 0.01, 6.98], [-10.05, -1.15, 8.25], [-0.0, 2.32, 11.05], [-6.03, 3.48, 12.32], [-0.0, 2.32, 15.42], [-8.04, -2.32, 16.69], [-8.04, -2.32, 19.48], [0.0, 2.32, 20.75], [-8.04, -2.32, 23.86], [-10.05, 3.48, 25.11], [-2.0, 3.46, 27.92], [-8.03, -2.34, 29.25], [-10.05, -3.48, 6.98], [-2.01, 5.81, 8.25], [-2.01, 5.81, 11.05], [-8.04, 0.0, 12.32], [-2.01, 5.81, 15.42], [-10.06, 1.16, 16.69], [0.0, 4.64, 19.48], [-2.01, 5.81, 20.75], [-0.0, 4.64, 23.86], [-2.01, 3.49, 25.11], [-4.01, -0.03, 27.9], [-10.05, 1.14, 29.24], [-7.39, 2.59, 41.02], [-9.07, -2.64, 38.79], [-7.4, 2.59, 36.56], [-8.97, -2.63, 34.36], [-7.51, 2.48, 32.08], [-7.39, -0.9, 41.02], [-9.07, 0.84, 38.79], [-7.4, -0.9, 36.56], [-9.18, 0.86, 34.37], [-7.35, -0.8, 32.17], [-0.69, 6.07, 41.02], [-2.37, 0.84, 38.79], [-0.69, 6.07, 36.56], [-2.33, 0.88, 34.44], [-0.74, 6.15, 32.16], [-0.69, 2.59, 41.02], [-2.37, 4.32, 38.79], [-0.69, 2.59, 36.56], [-2.41, 4.24, 34.19], [-0.58, 2.48, 32.09], [-4.04, -0.9, 41.02], [-5.72, 0.84, 38.79], [-4.04, -0.9, 36.56], [-5.75, 0.89, 34.44], [-4.03, -0.82, 32.19], [-4.04, 2.59, 41.02], [-5.72, 4.32, 38.79], [-4.04, 2.59, 36.56], [-5.69, 4.24, 34.16], [-4.03, 2.36, 32.02]], "relaxed_positions_A": [[-6.03, 3.49, 6.98], [-8.04, 2.33, 8.25], [-8.04, 2.32, 11.05], [-4.02, 0.0, 12.32], [-8.04, 2.32, 15.42], [-6.03, 1.16, 16.69], [-6.03, 1.16, 19.48], [-8.04, 2.32, 20.75], [-6.03, 1.16, 23.86], [-8.05, -0.0, 25.12], [-10.05, 3.46, 27.9], [-6.03, 1.14, 29.19], [-2.01, 3.49, 6.98], [-4.02, 2.33, 8.25], [-4.02, 2.32, 11.05], [0.0, 0.0, 12.32], [-4.02, 2.32, 15.42], [-2.01, 1.16, 16.69], [-2.01, 1.16, 19.48], [-4.02, 2.32, 20.75], [-2.01, 1.16, 23.86], [-4.02, -0.0, 25.11], [-6.04, 3.47, 27.91], [-2.01, 1.14, 29.19], [-4.02, 0.01, 6.98], [-6.03, -1.15, 8.25], [-6.03, -1.16, 11.05], [-2.01, 3.48, 12.32], [-6.03, -1.16, 15.42], [-4.02, 4.64, 16.69], [-4.02, 4.64, 19.48], [-6.03, -1.16, 20.75], [-4.02, 4.64, 23.86], [-6.03, 3.48, 25.12], [-8.05, -0.02, 27.9], [-4.03, 4.63, 29.22], [-8.04, 0.01, 6.98], [-10.05, -1.15, 8.25], [0.0, 2.32, 11.05], [-6.03, 3.48, 12.32], [0.0, 2.32, 15.42], [-8.04, -2.32, 16.69], [-8.04, -2.32, 19.48], [0.0, 2.32, 20.75], [-8.04, -2.32, 23.86], [-10.05, 3.48, 25.12], [-2.02, 3.47, 27.91], [-8.04, -2.34, 29.21], [-10.05, -3.48, 6.98], [-2.01, 5.81, 8.25], [-2.01, 5.81, 11.05], [-8.04, 0.0, 12.32], [-2.01, 5.81, 15.42], [-10.06, 1.16, 16.69], [0.0, 4.64, 19.48], [-2.01, 5.81, 20.75], [0.0, 4.64, 23.86], [-2.01, 3.48, 25.12], [-4.02, -0.02, 27.89], [-10.06, 1.14, 29.21], [-7.44, 2.62, 41.21], [-9.11, -2.61, 38.98], [-7.44, 2.62, 36.75], [-8.99, -2.65, 34.48], [-7.48, 2.47, 32.09], [-7.44, -0.86, 41.21], [-9.11, 0.88, 38.98], [-7.44, -0.86, 36.75], [-9.16, 0.91, 34.48], [-7.35, -0.77, 32.26], [-0.73, 6.11, 41.21], [-2.41, 0.88, 38.98], [-0.73, 6.11, 36.75], [-2.37, 0.9, 34.56], [-0.7, 6.21, 32.18], [-0.73, 2.62, 41.21], [-2.41, 4.36, 38.98], [-0.73, 2.62, 36.75], [-2.41, 4.3, 34.27], [-0.6, 2.49, 32.21], [-4.08, -0.86, 41.21], [-5.76, 0.88, 38.98], [-4.08, -0.86, 36.75], [-5.75, 0.92, 34.55], [-4.0, -0.74, 32.21], [-4.08, 2.62, 41.21], [-5.76, 4.36, 38.98], [-4.08, 2.62, 36.75], [-5.68, 4.25, 34.24], [-4.04, 2.38, 32.07]], "largest_force_eV_per_A": 0.024}, "notes_on_the_results": {"known_limit": "Against measurements of liquid metals on crystals with a gap, this method's works of separation did worse than predicting no change. They are those of ideal, clean faces, and can be many times the measured ones, above all on diamond, SiC and nitrides. Our DFT code often warns that a k-mesh, which is shifted off Γ, lacks the crystal's symmetry. For 107 bulk crystals with that warning, the HSE06 gaps were within 0.1 eV of VASP's. Its effect on the slabs is untested. ", "warnings": ["The Fermi level has reached r²SCAN's own conduction band, whose carriers hold it back, so the barriers are less sure. The edges are read just behind the relaxed atoms.", "A negative barrier's size isn't reliable, since the edges were corrected after the charge had settled, and the k-mesh misses the band's extremum. It means that there is little or no barrier, and that the other is about the gap.", "The calculated cell of In differs in shape from its measured one by over 5%, so the fit and the strains may not be the real crystal's."]}, "run_times": ["structure search with the learned potential PET-MAD and D3 (90 atoms): 120 s on 16 vCPUs (Intel Xeon).", "r²SCAN+rVV10 potentials and edges of a bulk crystal in our DFT code (4 atoms): 8 s on 16 vCPUs (Intel Xeon).", "HSE06 band edges of a bulk crystal in our DFT code (4 atoms): 13 s on 16 vCPUs (AMD EPYC).", "r²SCAN+rVV10 relaxation of a slab in our DFT code, 3 runs (30 to 90 atoms): 22 to 236 s each on 16 vCPUs (AMD EPYC).", "r²SCAN+rVV10 single point of a slab in our DFT code, 3 runs (30 to 90 atoms): 16 to 343 s each on 16 vCPUs (AMD EPYC)."]}